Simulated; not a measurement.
{"formula": "YFeC", "space_group": "P4_2/mmc", "property": "relaxed structure and formation energy", "method": {"name": "r²SCAN", "program": "dft", "known_error": "On magnetic metals in our tests, it missed measured formation enthalpies by 0.08 eV per atom and volumes by 2% on average. Its competing phases and elements may have used any of our builds. Put on one zero, their energies agreed within 0.13 meV per atom in nine of ten, but about one magnetic run in fifty ended in another state."}, "notes": ["The hull is built from a list of measured and predicted phases of these elements, in the same method. Most of those were relaxed by a learned potential and then loosely by DFT, which in a few left the potential's cell as it was.", "In our tests the cohesive energies of 22 transition metals missed by 0.4 eV per atom on average, and a compound carries its elements' errors in proportion.", "The states at the Fermi level are averaged over about 0.1 eV.", "The formation energy is relative to hcp Y (ferromagnetic in r²SCAN, unlike the real metal; the moments lower that metal by about 40 meV per Y atom), ferromagnetic bcc Fe and graphite.", "r²SCAN puts the magnetic metals Cr, Fe and Co too low in energy beside many of their compounds, so one that has been made can seem unstable, most of all where that element is among its competing phases. In our tests, the formation energies of CoSb, Co₂P, Zr₂Co, HfCo₂, FeGe, FeSi and Cr₃Si lay about 0.1 to 0.2 eV per atom above measured ones, but those of Pt's alloys with Cr or Fe (CrPt₃, FePt, FePt₃ and Fe₃Pt) lay about as far below.", "r²SCAN can give a metal moments that are too large, or that the real one lacks, and can choose the wrong order."], "structure": {"cell": {"a": 3.717, "c": 6.932}, "sites": [["Y", "2e", 0, 0, 0.25], ["Fe", "2b", 0.5, 0.5, 0], ["C", "2c", 0, 0.5, 0]], "relaxed_in": "r²SCAN", "before_relaxation": {"source": "a guess, made by putting other elements into another crystal's structure, and relaxing or resizing it with learned potentials", "space_group": "P4_2/mmc", "cell": {"a": 3.724, "c": 7.001}, "sites": [["Y", "2e", 0, 0, 0.25], ["Fe", "2b", 0.5, 0.5, 0], ["C", "2c", 0, 0.5, 0]]}}, "values": {"formation_energy_eV_per_atom": -0.283, "energy_above_hull_meV_per_atom": 26, "cohesive_energy_eV_per_atom": 5.75, "band_gap_eV": 0.0, "states_at_fermi_level_per_eV_per_atom": 0.42, "unenhanced_sommerfeld_coefficient_mJ_per_K2_per_mol_of_atoms": 0.99, "density_g_per_cm3": 5.44, "volume_Å3_per_atom": 15.96, "magnetic_order": "antiferromagnetic", "kind_of_order_is_decided_in_this_method": true, "net_moment_μB_per_formula_unit": 0.0, "dimensions_of_bonding": 3, "is_polar": false, "nearest_neighbours_Å": {"Fe–C": 1.86, "Y–C": 2.54}, "neighbours": {"Y": "4 C at 2.54 Å, 8 Fe at 3.15 Å and 2 Y at 3.47 Å [YC₄ tetrahedron, angles 94 to 118°]", "Fe": "2 C at 1.86 Å (180° apart) and 8 Y at 3.15 Å", "C": "2 Fe at 1.86 Å (180° apart) and 4 Y at 2.54 Å [CFe₂Y₄ octahedron, angles 86 to 94°]"}, "shortest_distances_of_other_pairs_Å": {"Fe–Fe": 3.47}, "lowest_mixture_of_other_formulas": [{"formula": "Y12Fe5C15", "space_group": "P-62m", "share_of_atoms": 0.593, "formation_energy_eV_per_atom": -0.403, "structure_is_from": "Alexandria"}, {"formula": "Fe", "share_of_atoms": 0.241}, {"formula": "Y2C", "space_group": "R-3m", "share_of_atoms": 0.167, "formation_energy_eV_per_atom": -0.418, "structure_is_from": "the Materials Project"}], "energy_above_that_mixture_meV_per_atom": 26}, "notes_on_the_results": {"notes": ["A learned potential took the first steps in at least one of the crystal's relaxations, and DFT finished the one that gave this structure. The crystal may be unstable against a distortion of lower symmetry.", "Through its 4 C, Y shares edges with 2 Y, and corners with 8 Y (Y–C–Y 94 to 180°). That count leaves out Fe.", "Another structure of this formula, one from Alexandria in space group Imma, lies 98 meV per atom above the crystal.", "The relaxed crystal is itself among the listed phases, one built by analogy with a form of YCoC.", "The search for the ground state also went on from the structure and moments of another calculation of this crystal, which had ended lower than its usual starts, and whose times aren't counted here. That calculation began from its own structure, in space group P4_2/mmc, which may have been a measured one."]}, "run_times": {"relaxation_and_ground_state": ["The learned potential PET-OMat, first guess at the structure, which DFT may not use (6 atoms): 9 s on 4 vCPUs (AMD EPYC).", "r²SCAN single point, 15 runs: from 4 s (6 atoms, 100 k-points, spin-polarised) to 28 s (12 atoms, 256 k-points, spin-polarised, light settings) on 4 vCPUs, summing to 3.1 min.", "r²SCAN single point, 5 runs (spin-polarised): from 6 s (12 atoms, 256 k-points, light settings) to 26 s (24 atoms, 128 k-points, light settings) on 16 vCPUs (AMD EPYC), summing to 69 s.", "r²SCAN relaxation, 3 runs (spin-polarised): from 9 s (12 atoms, 192 k-points, 5 steps) to 12 s (6 atoms, 392 k-points, 6 steps) on 16 vCPUs (AMD EPYC), summing to 32 s.", "r²SCAN single point (6 atoms, 392 k-points, spin-polarised, light settings): 24 s on 4 vCPUs (AMD EPYC).", "r²SCAN single point (12 atoms, 216 k-points, spin-polarised, light settings): 14 s on 16 vCPUs (AMD EPYC).", "r²SCAN single point, 5 runs (spin-polarised): from 46 s (12 atoms, 500 k-points) to 3.1 min (24 atoms, 250 k-points) on 4 vCPUs (Intel Xeon), summing to 9.6 min.", "r²SCAN relaxation, 2 runs (24 atoms, 96 k-points, spin-polarised): 64 s (2 steps) and 2.5 min (6 steps) on 4 vCPUs (Intel Xeon).", "r²SCAN single point with band energies (24 atoms, 250 k-points, bands at 88 k-points, spin-polarised): 3.6 min on 4 vCPUs (Intel Xeon).", "Together these used 1.9 vCPU-hours."]}}